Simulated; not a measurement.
{"property": "how strain changes a hop's barrier", "host": "monoclinic ZrO2", "formula": "ZrO2", "defect": "an interstitial Co", "symbol": "Co_i", "method": "Plane-wave PAW DFT, in a supercell of 144 sites with one k-point away from Γ, Gaussian smearing of 0.01 eV and no symmetry, at 0 K and without vibrations, dispersion or spin–orbit coupling. The starts are the lowest form and the highest saddle of the lowest path for long-range travel that a search with elastic bands had found in r²SCAN, without strain and with an older build. r²SCAN relaxed the atoms to 0.005 eV/Å without strain, and to 0.01 at each strain of the series. The saddle, to twice those forces, came from a minimum-mode search that tested its curvature and order once but not its ends, and was mostly followed by relaxations across that mode and our own Newton steps along it. HSE06 and PBEsol each moved the atoms again, without strain. Each method has its own lattice and elastic constants, and its cutoff's middle is 570 eV in r²SCAN, 510 eV in HSE06 and 510 eV in PBEsol. Each relaxed cell was searched for lower electronic states, with an open shell's net spin held. A strained one starts from the unstrained structure and magnetic order, so another form may come lower under strain. Dipoles come from the stress less the perfect supercell's, averaged over the defect's own symmetry. Charged formation energies have Kumagai and Oba's correction, with r²SCAN's static permittivity and its slope in the strain. Their dipoles take the band edge's own slope, in place of the program's estimated offset. A barrier is a plain difference of energies.", "known_error": "This kind missed its check against measurements. The main methods missed five measured migration volumes, all small, by 93% of their mean size on average. Only one was in a host with a gap, germanium, where r²SCAN has the right sign but over twice the size. No saddle's anisotropy was checked. A migration volume can depend on the supercell's size, mostly in oxides and Ge. In r²SCAN a larger supercell changed 13 of 77 migration volumes by over 10% and 0.5 Å³, with a median of 19% among those. Ten of them were among the 32 in oxides, and two among the five in Ge.", "definitions": "Strain and stress are positive in tension. The conventional cell's a lies along x and its b in the plane of x and y, and tensors are listed as xx, yy, zz, yz, xz and xy. The elastic dipole is minus the formation energy's slope in the strain, with the atoms' chemical potentials fixed. The relaxation volume is that energy's slope in the pressure, where 1 Å³ is 6.24 meV/GPa. It's the crystal's change of volume at a fixed number of sites. An atom's listed neighbours are only its nearest, and may leave out bonds that are over about a tenth longer. A charged defect's values depend on where its electrons go, and have the Fermi level tied to the valence band's top unless they name the conduction band. Where a strain splits either edge, dipoles and slopes take its mean. The barrier is the saddle's energy over the lowest form's, which needn't lie beside it, and leaves out the defect's formation. The migration dipole is the saddle's less the mean over the lowest form's orientations, and a positive migration volume means that pressure raises the barrier. Under biaxial strain the crystal is a film on the named plane with a free face, and under uniaxial stress a bar along the named direction with free sides, both by linear elasticity.", "notes": ["By the search, a change of spin on the way could lower the barrier.", "Another path's top lay within 0.15 eV of this saddle, and could come lower under strain.", "This charge needn't be the stable one at a given Fermi level.", "Without strain, one such path runs only along one line, or any equivalent one, and the search found none as low that spreads further.", "All the methods share a supercell and k-point that needn't have the host's symmetry. Where an unpaired electron has nearly equal orbitals to choose from, that can pick one or turn the dipole."], "host_crystal": {"space_group": "P2_1/c", "a_b_c_Å": {"r²SCAN": [5.153, 5.225, 5.33], "HSE06": [5.15, 5.197, 5.323], "PBEsol": [5.128, 5.211, 5.296]}, "β_in_r²SCAN_degrees": 99.4, "volume_per_atom_Å3": {"r²SCAN": 11.8, "HSE06": 11.71, "PBEsol": 11.63}, "bulk_modulus_GPa": {"r²SCAN": 176, "HSE06": 203, "PBEsol": 170}, "elastic_constants_in_r²SCAN_GPa": {"C11": 320, "C12": 175, "C13": 88, "C15": 48, "C22": 399, "C23": 166, "C25": -6, "C33": 248, "C35": 9, "C44": 86, "C46": -10, "C55": 89, "C66": 130}, "band_gap_eV": {"r²SCAN": 4.15, "HSE06": 5.3, "PBEsol": 3.59}, "gap_under_pressure_meV_per_GPa": {"r²SCAN": 0.8, "HSE06": -3.6, "PBEsol": 6.0}}, "lowest_form": {"charge": 2, "net_spin_μB": 1, "structure_in_r²SCAN": {"point_group_within_0.04_Å": "-1", "in_words": "One Co lies between the sites, with 4 O at 1.87 to 1.89 Å and 2 Zr at 2.54 Å. The largest moments, in μB, are 0.98 on Co.", "nearest_atoms_Å": ["Co 0.00 0.00 0.00", "O 0.46 -1.63 -0.79", "O -0.46 1.63 0.79", "O -0.02 0.81 -1.71", "O 0.02 -0.81 1.71", "Zr -1.90 0.22 1.67", "Zr 1.90 -0.22 -1.67"]}, "Bader_charges_and_volumes_in_r²SCAN": "Co +1.09 e and 8.9 Å³; the perfect host's O -1.34 e and 12.7 Å³; the perfect host's Zr +2.69 e and 10.0 Å³", "elastic_dipole_eV": {"r²SCAN": [4.0, 9.1, 5.4, 0.5, -3.9, -2.5], "HSE06": [4.6, 9.4, 7.5, 0.7, -4.3, -2.9], "PBEsol": [3.3, 8.3, 4.4, 0.6, -3.3, -2.0]}, "relaxation_volume_Å3": {"r²SCAN": 5.5, "HSE06": 5.9, "PBEsol": 4.8}, "relaxation_volume_with_the_Fermi_level_at_the_conduction_band_Å3": {"r²SCAN": 5.7, "HSE06": 4.7, "PBEsol": 6.8}}, "saddle": {"charge": 2, "net_spin_μB": 1, "structure_in_r²SCAN": {"point_group_within_0.04_Å": "1", "in_words": "One Co has 2 O at 1.86 to 1.91 Å, 2 O at 2.09 to 2.17 Å and 1 Zr at 2.47 Å, and lies 0.78 Å from a site of Zr, which in the perfect crystal has 7 neighbours at a mean 2.16 Å. One Zr lies between the sites, with 5 O at 1.99 to 2.09 Å, 1 O at 2.34 Å and 1 Co at 2.47 Å. The largest moments, in μB, are 0.88 on Co.", "nearest_atoms_Å": ["Zr -0.84 0.08 0.90", "Co 0.84 -0.08 -0.90", "O 1.98 -1.38 -1.62", "O 1.41 1.47 -1.85", "O -1.65 0.89 -0.73", "O -1.09 -1.78 0.22", "O 0.80 1.33 0.75", "O -0.42 -0.74 -2.44", "O -1.93 1.65 1.77", "O -1.46 -0.80 2.70", "O 1.14 -1.15 1.12"]}, "Bader_charges_and_volumes_in_r²SCAN": "Co +1.22 e and 9.2 Å³; Zr +2.48 e and 9.7 Å³", "elastic_dipole_eV": {"r²SCAN": [8.6, 21.4, 12.7, -4.6, -3.6, -0.6], "HSE06": [10.8, 22.4, 16.4, -4.3, -4.3, -0.6], "PBEsol": [6.9, 20.3, 10.1, -4.0, -2.3, -0.4]}, "relaxation_volume_Å3": {"r²SCAN": 11.0, "HSE06": 12.4, "PBEsol": 9.2}, "relaxation_volume_with_the_Fermi_level_at_the_conduction_band_Å3": {"r²SCAN": 11.3, "HSE06": 11.3, "PBEsol": 11.1}}, "hop": {"largest_moves_between_its_ends": "Co by (-1.2, 0.0, -1.1) Å", "barrier_eV": {"r²SCAN": 3.23, "HSE06": 3.21, "PBEsol": 3.41}, "migration_dipole_eV": {"r²SCAN": [4.6, 12.3, 7.2, -4.6, 0.3, -0.6], "HSE06": [6.2, 12.9, 8.8, -4.3, 0.0, -0.6], "PBEsol": [3.6, 12.0, 5.7, -4.0, 1.0, -0.4]}, "migration_volume_Å3": {"r²SCAN": 5.6, "HSE06": 6.6, "PBEsol": 4.4}, "slopes_of_the_barrier": {"meV_per_%_of_biaxial_strain": {"(0 0 1)": {"r²SCAN": -95, "HSE06": -108, "PBEsol": -97}}, "meV_per_%_of_strain_under_uniaxial_stress": {"[1 0 0]": {"r²SCAN": 12, "HSE06": 2, "PBEsol": 23}}}, "classical_rates_with_an_assumed_prefactor_of_1e13_per_s": {"at_400_°C": {"log10_of_hops_per_s": {"r²SCAN": -11.2, "HSE06": -11.0, "PBEsol": -12.5}, "factor_at_1_GPa_of_pressure": {"r²SCAN": 0.55, "HSE06": 0.49, "PBEsol": 0.62}, "range_of_the_methods_in_decades": 1.5}}}, "agreement_of_the_methods": "Each of the defect's volumes and slopes has 3 methods. Of the 7 that aren't close to zero, they agree on every sign, and their range is a median 26% of the largest size.", "series_in_r²SCAN": {"hydrostatic_pressure": {"volume_change_%": [-1.5, 0.0, 1.5], "pressure_GPa": [2.44, 0.0, -2.84], "lowest_form": {"mean_distance_from_Co_to_its_4_nearest_O_Å": [1.879, 1.881, 1.883]}, "saddle": {"mean_distance_from_Co_to_its_2_nearest_O_Å": [1.882, 1.883, 1.887]}, "barrier_eV": [3.308, 3.23, 3.126]}, "biaxial_strain_on_(0 0 1)": {"strain_%": [-2.0, -1.0, 0.0, 1.0, 2.0], "stress_GPa": [-7.99, -4.03, 0.0, 3.92, 7.67], "volume_change_per_unit_strain": 0.99, "lowest_form": {"mean_distance_from_Co_to_its_4_nearest_O_Å": [1.884, 1.882, 1.881, 1.878, 1.876]}, "saddle": {"mean_distance_from_Co_to_its_2_nearest_O_Å": [1.87, 1.876, 1.883, 1.89, 1.898]}, "barrier_eV": [3.4, 3.321, 3.23, 3.131, 3.023]}, "uniaxial_stress_along_[1 0 0]": {"strain_%": [-1.0, 0.0, 1.0], "stress_GPa": [-2.08, 0.0, 2.22], "volume_change_per_unit_strain": 0.52, "lowest_form": {"mean_distance_from_Co_to_its_4_nearest_O_Å": [1.884, 1.881, 1.878]}, "saddle": {"mean_distance_from_Co_to_its_2_nearest_O_Å": [1.881, 1.883, 1.886]}, "barrier_eV": [3.215, 3.23, 3.24]}}, "run_times": ["r²SCAN relaxation and search for lower states of the perfect supercell, in the DFT code (144 atoms): 147 s on 8 vCPUs (AMD EPYC).", "r²SCAN relaxation and search for lower states, in the DFT code (145 atoms): 408 s on 8 vCPUs (Intel Xeon).", "r²SCAN relaxations and searches for lower states under strain of the perfect supercell, in the DFT code, 3 runs (144 atoms): 333 to 593 s each on 8 vCPUs (AMD EPYC).", "r²SCAN relaxations and searches for lower states under strain, in the DFT code (145 atoms): 3,579 s on 8 vCPUs (Intel Xeon).", "r²SCAN saddle search and search for lower states, in the DFT code (145 atoms): 4,608 s on 8 vCPUs (Intel Xeon).", "r²SCAN saddle searches and searches for lower states under strain, in the DFT code (145 atoms): 17,444 s on 8 vCPUs (AMD EPYC 9755).", "HSE06 relaxation and search for lower states of the perfect supercell, in the DFT code (144 atoms): 37 s on one H200.", "HSE06 relaxation and search for lower states, in the DFT code (145 atoms): 53 s on one H100.", "HSE06 saddle search and search for lower states, in the DFT code (145 atoms): 90 s on one H100.", "PBEsol relaxation and search for lower states of the perfect supercell, in the DFT code (144 atoms): 89 s on 8 vCPUs (AMD EPYC).", "PBEsol relaxation and search for lower states, in the DFT code (145 atoms): 293 s on 8 vCPUs (AMD EPYC 9755).", "PBEsol saddle search and search for lower states, in the DFT code (145 atoms): 2,126 s on 8 vCPUs (AMD EPYC 9755)."]}